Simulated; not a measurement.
{"formula": "C14H12ClNO2S", "space_group": "P-1", "property": "band gap", "method": {"name": "HSE06, without phonons or spin–orbit coupling, but for the values that name the coupling", "program": "dft", "known_error": ""}, "notes": ["Coordinates of k are in the reciprocal axes of the conventional cell."], "structure": {"cell": {"a": 7.429, "b": 7.748, "c": 11.684, "alpha": 82.71, "beta": 74.93, "gamma": 78.23}, "sites": [["C", "2i", 0.0714, 0.2535, 0.0156], ["C", "2i", 0.1122, 0.3334, 0.1038], ["C", "2i", 0.2202, 0.1807, 0.9263], ["C", "2i", 0.191, 0.769, 0.3757], ["C", "2i", 0.1945, 0.9411, 0.326], ["C", "2i", 0.2146, 0.5681, 0.779], ["C", "2i", 0.2305, 0.7199, 0.4873], ["C", "2i", 0.2387, 0.0653, 0.3856], ["C", "2i", 0.276, 0.8436, 0.5469], ["C", "2i", 0.2791, 0.0153, 0.4957], ["C", "2i", 0.3015, 0.3415, 0.1003], ["C", "2i", 0.3275, 0.4788, 0.6676], ["C", "2i", 0.4072, 0.184, 0.9226], ["C", "2i", 0.4471, 0.2651, 0.0102], ["H", "2i", 0.0268, 0.4489, 0.2621], ["H", "2i", 0.0732, 0.7513, 0.9826], ["H", "2i", 0.159, 0.6725, 0.3279], ["H", "2i", 0.162, 0.9785, 0.2399], ["H", "2i", 0.2426, 0.1996, 0.3467], ["H", "2i", 0.3091, 0.8101, 0.6328], ["H", "2i", 0.3144, 0.1103, 0.5431], ["H", "2i", 0.3597, 0.3367, 0.6915], ["H", "2i", 0.4621, 0.5261, 0.6378], ["H", "2i", 0.469, 0.4178, 0.1773], ["H", "2i", 0.4078, 0.7292, 0.9914], ["H", "2i", 0.5202, 0.1245, 0.8524], ["O", "2i", 0.3304, 0.4254, 0.1866], ["O", "2i", 0.2998, 0.6121, 0.8454], ["N", "2i", 0.0249, 0.592, 0.8001], ["S", "2i", 0.2169, 0.4993, 0.5453], ["Cl", "2i", 0.168, 0.085, 0.814]], "relaxed_in": "r²SCAN+rVV10", "starting_structure": "a measured one from the Crystallography Open Database"}, "values": {"band_gap_eV": 3.97, "gap_type": "indirect", "valence_top_at": "zone-boundary point k = (0, 0, 0.5)", "conduction_bottom_at": "zone-boundary point k = (0.5, 0.5, 0.5)", "least_direct_gap_eV": 4.09, "least_direct_gap_at": "zone-boundary point k = (0.5, 0.5, 0)", "band_gap_with_spin_orbit_eV": 3.97}, "ground_state": {"method": "r²SCAN+rVV10", "program": "dft", "energy_above_hull_meV_per_atom": 222, "band_gap_eV": 3.17, "magnetic_order": "none"}, "notes_on_the_results": {"notes": ["Spin–orbit coupling doesn't change the gap in r²SCAN on this structure, and so is taken not to change HSE06's.", "The remaining notes are on the crystal's structure and ground state.", "Its volume ends 7% smaller than in the measured structure from which it began. The calculation leaves out thermal and zero-point expansion."]}, "run_times": {"this_property": ["HSE06 single point with band energies (62 atoms, 12 k-points, bands at 6 k-points): 18 s on 32 vCPUs (AMD EPYC).", "r²SCAN single point, 2 runs (62 atoms): 8 s (18 k-points) and 38 s (75 k-points) on 16 vCPUs (Intel Xeon).", "r²SCAN single point with band energies, 3 runs (62 atoms, 18 k-points): from 11 s (bands at 15 k-points) to 40 s (bands at 51 k-points) on 16 vCPUs (Intel Xeon), summing to 91 s.", "r²SCAN+SOC single point with band energies (62 atoms, 18 k-points, with a search for the band edges over many further k-points): 49 s on 16 vCPUs (Intel Xeon).", "Together these used 59 vCPU-minutes.", "Of these, the runs added for a study of the band edges with spin–orbit coupling (methods run: r²SCAN, r²SCAN+SOC) used 50 vCPU-minutes.", "A calculation may also rest on runs that weren't added for it."]}}